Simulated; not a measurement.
{"formula": "Co", "space_group": "P6_3/mmc", "property": "the elastic constants, and the bulk, shear and Young's moduli", "method": {"name": "small strains, starting from the crystal as relaxed in LDA", "program": "our DFT code", "run_in": "LDA", "as_run": ["Our DFT code strained the relaxed crystal, in LDA."], "in_general": "The cell is strained slightly along each independent direction, its atoms are relaxed, and the elastic constants are read from the stresses, in the ground state's own method and magnetic order. The moduli are Hill's means for a dense polycrystal at 0 K. They say how a perfect crystal gives at first, and nothing of when it yields or breaks. Our DFT code, VASP or ABINIT gives the forces and stresses, and our own scripts fit the constants to them. Outside our DFT code they also relax the atoms, and they correct VASP's stress for its cutoff."}, "notes": ["Our DFT code strained the relaxed crystal, in LDA."], "structure": {"cell": {"a": 2.429, "c": 3.919}, "sites": [["Co", "2c", "1/3", "2/3", 0.25]], "relaxed_in": "LDA", "starting_structure": "a measured one from the Crystallography Open Database"}, "values": {"bulk_modulus_in_GPa": 275, "shear_modulus_in_GPa": 134, "Young's_modulus_in_GPa": 345}, "notes_on_the_results": {"notes": ["Elastic constants in GPa (atoms relaxed under strains of about 2%, x along a and y in the plane of a and b): C₁₁ = 464, C₁₂ = 211, C₁₃ = 151, C₃₃ = 516, C₄₄ = 120.", "A polycrystal, by Hill's mean: bulk modulus 275 GPa, shear modulus 134 GPa, Young's modulus 345 GPa, Poisson's ratio 0.29."]}, "run_times": {"this_calculation": ["Our DFT code, LDA relaxation in a fixed cell for the elastic constants, 5 runs (2 atoms, 22,869 k-points, spin-polarised): from 5 s (1 step) to 2.0 min (5 steps) on 16 vCPUs, summing to 3.4 min."]}}